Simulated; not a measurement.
{"formula": "Li2MnCrF6", "space_group": "P1", "property": "refractive index and optical absorption", "method": {"name": "r²SCAN+U by independent particles, moved to HSE06's gap, without excitons, local fields, phonons or spin–orbit coupling", "program": "dft", "known_error": "We have no test on magnets, and in our tests on 54 other crystals with direct gaps over 1.2 eV, it missed the refractive index measured below the gap by 3% on average."}, "notes": ["In a magnet one shift for all transitions is crude, and those within an ion's own shell, which colour many such crystals, are missing.", "The onsets share the error of HSE06's gap. In our tests on 44 magnetic insulators of 3d metals, HSE06 missed the measured gap, mostly an edge of absorption, by 0.7 eV on average, and was usually too wide.", "Coordinates of k are in the reciprocal axes of the conventional cell.", "The remaining notes are on the crystal's structure and ground state.", "In our tests on five chlorides and bromides, the gap in r²SCAN with a U was up to 1.5 eV too narrow. We have tested no fluoride, whose gap may be several eV too narrow.", "r²SCAN+U can choose the wrong magnetic order, or give one to a crystal that really has none."], "caution": "Some of these results are doubtful; see the notes after them.", "structure": {"cell": {"a": 5.127, "b": 5.226, "c": 5.447, "alpha": 64.71, "beta": 90.06, "gamma": 62.09}, "sites": [["Li", "1a", 0, 0, 0], ["Li", "1a", 0.475, 0.9854, 0.5018], ["Mn", "1a", 0.2628, 0.4443, 0.8558], ["Cr", "1a", 0.7625, 0.4381, 0.3553], ["F", "1a", 0.0071, 0.6012, 0.13], ["F", "1a", 0.1959, 0.9168, 0.7029], ["F", "1a", 0.3254, 0.9895, 0.1698], ["F", "1a", 0.5383, 0.2595, 0.6125], ["F", "1a", 0.6849, 0.2564, 0.1285], ["F", "1a", 0.8474, 0.5747, 0.6251]], "relaxed_in": "r²SCAN+U (U = 1.7 eV on Mn and 1 eV on Cr)", "starting_structure": "a calculated one from the Alexandria database"}, "values": {"refractive_index_at_long_wavelengths": 1.46, "electronic_permittivity": 2.14, "refractive_index_at_589_nm": 1.47, "birefringence_at_long_wavelengths": 0.006, "birefringence_at_589_nm": 0.007, "abbe_number": 77, "onset_of_direct_absorption_at_1_per_μm_eV": 5.47, "onset_above_band_gap_eV": 1.48, "onset_of_direct_absorption_at_10_per_μm_eV": 8.38, "direct_absorption_at_589_nm_per_μm": 0, "efficiency_of_an_ideal_solar_cell_0.5_μm_thick_by_direct_absorption_percent": 0.0}, "ground_state": {"method": "r²SCAN+U", "program": "dft", "energy_above_hull_meV_per_atom": 54, "magnetic_order": "ferrimagnetic"}, "notes_on_the_results": {"notes": ["Every transition is moved up by 1.97 eV, which makes the least direct gap 4.45 eV, as in HSE06. The band gap in HSE06 is 3.99 eV, and without a phonon or the flip of a spin nothing is absorbed between the two.", "The transition across r²SCAN+U's least direct gap, at the zone-boundary point k = (0, 0.5, 0), is forbidden or nearly so: its Kane energy 2|p|²/m is under 0.01 eV. No transition at that point up to 3.0 eV higher has a mean Kane energy of 1 eV.", "Direct absorption that is under 1 per μm, but can still matter in a thick piece, begins at the least direct gap of 4.45 eV.", "Some polarisation reaches 1 per μm at 4.50 eV, but from 4.61 to 5.42 eV none does, and only at 5.98 eV do they all. The first polarisation lies at 58° from b and the last at 34° from a, 43° apart. In between, the strongest absorption falls back to 0.00 per μm, at 4.91 eV.", "Up to 11 eV, the mean ε₂, smoothed by 0.1 eV, has peaks of 0.29 at 6.1 eV, 0.28 at 7.0 eV and 0.50 at 8.5 eV.", "A weaker band lies below the main absorption, and the onset at 1 per μm may be either's.", "The remaining notes are on the crystal's structure and ground state.", "The lowest calculated mixture of competing phases rests on the fitted energy of Cr, with which that metal's compounds are usually off by 0.1 eV for each of its atoms, and seldom by over 0.3. Alloys and other metal-rich compounds of Cr are left out in r²SCAN+U, and one of them might lower the mixture."]}, "run_times": {"this_property": ["HSE06 single point with band energies (10 atoms, 4×4×4 k-mesh, bands at 2 k-points, spin-polarised): 28 s on 16 vCPUs (Intel Xeon).", "r²SCAN+U single point with independent-particle optics (10 atoms, 392 k-points, 76 bands, k·p interpolation between the k-points, spin-polarised): 68 s on 16 vCPUs (Intel Xeon).", "r²SCAN+U single point with independent-particle optics (10 atoms, 392 k-points, 1 k-point for the optics, 25 empty bands, spin-polarised): 2.0 min on 16 vCPUs (Intel Xeon).", "Together these used 58 vCPU-minutes."]}}